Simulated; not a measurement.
{"film": "Ir", "face": "Ir(111)", "precursor": "Ir(CH2CHCH2)3", "co_reactants": ["H2O2"], "about": "A calculated cycle of thermal atomic layer deposition (ALD), in growth on one face of the film itself, so it says nothing of nucleation on another material. Its values are calculated, and use a measurement only where they say so. The precursor and the process may never have been tried, and volatility wasn't calculated. * marks an adsorbed species, (g) a gas and (s) a solid. Formulas show which atoms are joined, and no multiple bonds.", "caveat": "In rev-vdW-DF2's tests of this slab with Cl, CO and an adatom, a finer k-mesh than the energies' moved an energy of adsorption by up to 0.02 eV (1.0%), a wider cell (where the site was the same) by 0.05 eV (2.3%), and more held layers by 0.06 eV (2.9%), where the percentages are of those energies' mean size.", "series": ["Thermal ALD on Ir(111) with H2O2, in which the metal's precursor changes", "Thermal ALD on Ir(111) from Ir(CH2CHCH2)3, in which the co-reactant changes", "Thermal ALD from Ir(CH2CHCH2)3 and H2O2, in which the film or its face changes"], "conditions": "Ir(CH2CHCH2)3 at 10 Pa for 2 s, then H2O2 at 100 Pa for 10 s, each followed by 5 s in vacuum.", "method": {"slab": "The slab was cut from the crystal at rev-vdW-DF2's lattice (a = 3.859 Å), and is 11.1 Å thick, with its lowest 67% of atoms held.", "dft": "Plane-wave PAW DFT in our DFT code. Each adsorbed fragment and each step was calculated alone on a slab about 11 to 14 Å wide. Learned potentials proposed poses and paths, and rev-vdW-DF2 gave the structures and the adsorbates' harmonic vibrations. r²SCAN+rVV10, optB88-vdW and RPBE are single points on those. optB88-vdW is close kin to rev-vdW-DF2, so their agreement shows little. RPBE has no dispersion, and can leave a molecule unbound on those structures, which acts as a false barrier to its landing, so its kinetics means little for bulky precursors.", "network": "The steps were listed by rule: the loss of each ligand, the scissions of small fragments, chosen transfers of H and of ligands, and the ways to volatile products. A step outside that list may be faster. A metal complex or silane that any of our cycles doses is taken only in the pose in which it lands, even where a step makes it on the face. Some have a form that is lower by 0.2 to about 2 eV, so such a step can be far too slow. A larger ligand breaks down only by the one or two routes that a rough search with the learned potential PET-MAD found easiest, and takes H in one order. That choice matters: for one Ru precursor, adding other cycles' carbon fragments cut the growth 7 to 600 times, and the precursor's own deposition thousands of times.", "rates": "Harmonic transition-state theory, on the adsorbates' own modes less a saddle's lowest, with those under 50 cm⁻¹ raised to that, and ideal gases with their full entropy. There's no tunnelling, and equivalent paths count once. Diffusion and a molecule's landing in its adsorbed state are assumed to have no barrier. An atom joins or leaves a solid, with no barrier, as a bare adatom. On a flat face a lone one usually lies well above the solid, so the last ligand may leave more easily at a real step or island. A metal atom can also do so with one of the face's O, as at a kink, and in a further run with one halogen. Either can give etching, which may or may not be real. Where DFT's layers of a compound film's own elements, or of Al or Zn, gather into islands, atoms also pass straight between those and the solids, which can speed etching as well as growth, though a step's values are a lone adatom's. Other atoms first have to leave theirs.", "simulation": "Our own mean-field rate equations, with 15 sites a nm² and nothing fitted to measurements, ran from the clean face for up to 100 cycles. Residues can go on building up for thousands, so even a growth that isn't marked as still changing may later fall, or stop. By-products never return, one with a metal, Si or B but no C or H leaves no faster than its vapour pressure in that functional allows (where it isn't also a reactant, and the calculated solids and 100 Pa of O2 can make it up; RPBE's is often many powers of ten above the others', and can give false etching), and the face keeps its structure. In a cycle, residues stay on top and block the face, and a solid that their chemical potentials favour is only noted. The precursor was also run by itself, on the steps that all its cycles on this face share, and once more with its metal's carbides, nitrides, oxides and phosphides free to grow and one atomic layer of the film within reach. Any carbon of its own can also become graphite, with no barrier, in a third such run, and in no other. In those three its own O, and its N except on a nitride, are crowded as its other fragments are. No other solid has a surface of its own, so the model can miss the growth of an oxide that ends a real window. The cycles ended sooner only where they repeated exactly, or were very slow to integrate. Any others are marked as still changing if their deposit varied by over 5% plus 0.005 atoms a nm² in the last 30, unless they swing. A swing's mean can depend on the time steps. Bare foreign adatoms that are under 1e-20 a site name no solid, unless the face also holds islands of them, or bare carbon chains.", "crowding": "A fragment's binding weakens as in DFT's layers of it, or of one with the same two or more atoms other than H, and steeply beyond the densest, which a small cell can make too sharp for a large ligand. Any other, and NH3, is raised by the layer's spreading pressure times its van der Waals footprint, and if it's volatile by at most its binding. Any attraction in DFT's layers is left out, unless single atoms gather into islands. A gas with a calculated vapour pressure counts as volatile above 1e-4 Pa, a sharp switch that can itself start or stop the growth. Only this cycle's own layers lend their curves, so another cycle on this face may crowd the same fragment differently. A molecule that may lie on top of the layer takes almost no room, so one that evaporates slowly can pile up past a layer. A metal complex's saddle is raised as its reactants are, and any other by the mean of its two sides. There are no hydrogen bonds between unlike species, so NH3 and H2O are hindered too much. In 5678 of our rev-vdW-DF2 calculations of a fragment or a saddle in a layer of another, made after this rule was chosen, the mean rise was 0.52 eV, and 0.80 eV by this rule, whose mean error was 0.50 eV (77% of the rises' mean size). 40% of those layers were of O, CO, Cl or F, and 75% on pure metals. A full layer can jam, since a step's products need their whole size in it, which can give a false lack of growth. Growth can be very sensitive to those sizes: making one residue 7% smaller cut one cycle's a hundredfold, and giving fragments that differ only in H their own sizes, in place of one, moved some onsets by over 200 K, in several functionals alike. The model also assumes that H crowds only H, that bare metal atoms crowd only each other, that a co-reactant's own O, N, halogen, Si, B, Al or Zn species crowd only each other (but for O beside a halide or oxide precursor), and that all the rest crowd each other. In DFT's layers those groups do crowd each other. The assumption stands in for a real layer's defects and for reactions on top of it, so the groups' amounts can add up to more than a real face holds. One further run has a single group. Where a layer was calculated in two cells, and its lone fragment binds more strongly in the wider one than in the narrower, that gain is left out, as is any smaller repulsion."}, "checks_against_measurements": ["This model missed our pass mark against published processes (70% of each outcome right, and temperatures within 50 K, better than guessing their median and 75% in order). So did an earlier version, whose cases guided its changes. It ran at its own doses, on flat faces, and is fitted to no case, but wasn't built blind to any. Growth counted, self-limited or not, at any temperature that the paper tried, unless one foreign solid stayed favoured. The figures are rev-vdW-DF2's. Its new cases are too few for a pass. Of 6 processes that grew the metal, it grew it in 3, but all of those are just old cases with one more dose. In 6 that grew an oxide or a nitride, it grew no metal, but nothing else either. For 7 precursors, its temperatures of decomposition were a mean 219 K from the published ones (42% of the absolute temperature; +162 K with its sign), or 120 K (23%; +40 K) if their carbon can become graphite, against 85 K for guessing their median. Many of the published ones are only upper bounds, and one is disputed. On the old cases, which are no test of the changes, it grew the metal in 19 of the 24 that did (RPBE in 4, and rev-vdW-DF2 in 2 if every adsorbate crowds every other), and wrongly in 3 of the 11 that didn't. It was off by 78 K (16%; +58 K) in 18 lowest reported temperatures of growth, against 47 K for guessing, and by 267 K (50%; +255 K) in 8 of decomposition, or 126 K (24%; +37 K) with graphite, against 86 K. Temperatures outside 50 to 650 °C count as those ends, and without graphite 9 of the 15 precursors didn't decompose below 650 °C. Most of the processes that grew the metal burn the ligands of Ru, Rh or Ir, and none confirms the model's growth from a chloride, or of a silicide or an aluminide.", "Against the tabulated enthalpies of 26 whole reactions of 12 precursors (halides, carbonyls and RuO₄), for each molecule of precursor, the mean absolute error was 1.57 eV (47% of the mean size) in rev-vdW-DF2, 1.59 (47%) in r²SCAN+rVV10, 1.94 (57%) in optB88-vdW and 1.76 (52%) in RPBE. Every one was too far uphill in every method, so the methods' spread doesn't show this error. VASP repeated three of them in all but RPBE, and was a further 0.05 to 0.36 eV uphill (2% to 13% of the error). In rev-vdW-DF2, 93 differences between them of over 0.3 eV (5.1 on average) were 15% off, and 95% had the right sign. So rev-vdW-DF2 missed our pass mark (0.5 eV and 15%). For 3 that burn two precursors' ligands, the mean absolute error was 5.53 eV (8.9% of the mean size) in rev-vdW-DF2, 4.46 (7.1%) in r²SCAN+rVV10, 5.67 (9.1%) in optB88-vdW and 4.88 (7.8%) in RPBE. So rev-vdW-DF2 missed our pass mark (the same).", "Against 15 barriers of small molecules on Ru, Rh, Ir and NiAl, derived from measurements (three are those of functionals that match molecular beams, one of them RPBE), the mean absolute error was 0.41 eV (46% of the mean size) in rev-vdW-DF2, 0.50 (55%) in r²SCAN+rVV10, 0.35 (39%) in optB88-vdW and 0.16 (18%) in RPBE. On average rev-vdW-DF2 put the 7 from the gas 0.56 eV (77%) too low, the 5 splittings on the surface 0.29 eV (31%) too low and the 3 recombinations 0.28 eV (22%) too high. In rev-vdW-DF2, 29 differences between them of over 0.2 eV (0.87 on average) were 58% off, and 86% had the right sign. So rev-vdW-DF2 missed our pass mark (0.2 eV and 25%, with differences under 50% off and 85% right in sign). RPBE met it. Trends between faces are barely tested. No measured case had a halogen, a precursor or a large ligand, or was on Mo or a silicide.", "Against 9 binding energies of H, O and small molecules on Ru, Rh and Ir, derived from measurements, the mean absolute error was 0.33 eV (29% of the mean size) in rev-vdW-DF2, 0.49 (43%) in r²SCAN+rVV10, 0.33 (29%) in optB88-vdW and 0.29 (25%) in RPBE. In rev-vdW-DF2, all of them were too strong. RPBE's error is mostly that of NH₃ and two alkanes, which it binds too weakly or not at all. In rev-vdW-DF2, 7 differences between them of over 0.2 eV (0.61 on average) were 25% off, and 100% had the right sign. So rev-vdW-DF2 missed our pass mark (0.2 eV and 25%, with differences under 50% off and 85% right in sign). Trends between faces are barely tested. No measured case had a halogen, a precursor or a large ligand, or was on Mo or a compound."], "this_network": {"fragments": 66, "steps": {"with a saddle": 131, "with no saddle on their lowest proposed path": 1, "with an estimated top": 5, "left out for want of a value": 2}, "layers": 11, "left_out": ["CH3CH* + O* → CH3C* + OH*", "OOH* → O2* + H*"]}, "how_steps_are_given": "Each functional's list is the reaction energy and the barrier (electronic, in eV), and log10 of the rate constant per second at 200, 300 and 400 °C. All are for the bare face, and count from reactants that lie apart, so crowding changes them. A rate is the constant times each reactant's coverage, and a landing's is for one site at its dose's pressure. The bonds and the prefactor are rev-vdW-DF2's, and the prefactor goes with the electronic barrier at 300 °C. The lists of fastest steps rank only scissions, chosen transfers and desorption, and not additions or most other reverse steps, which may be faster.", "cycle": {"simulation": "rev-vdW-DF2's at 275 °C", "outcome": "self-limited growth", "its last cycle's balance for each Ir atom, to two figures, without traces but with side reactions, which an endless supply of gas can make huge": "Ir(CH2CHCH2)3(g) + 23 H2O2(g) → Ir(s) + 8.4 CO2(g) + 0.59 CO(g) + 4.3 H2(g) + 1.3 O2(g) + 26 H2O(g)", "route": "One closed route along that cycle's net flows, for one unit of Ir. Others run beside it, so its net reaction needn't be the balance.", "net": {"reaction": "Ir(CH2CHCH2)3(g) + 51/2 H2O2(g) → Ir(s) + 9 CO2(g) + 33 H2O(g)", "electronic energy, and free energy at 200, 300 and 400 °C with each gas at 1 bar, in eV": {"rev-vdW-DF2": [-80.64, -91.12, -93.2, -95.22], "r²SCAN+rVV10": [-83.48, -93.96, -96.04, -98.06], "optB88-vdW": [-80.42, -90.9, -92.98, -95.0], "RPBE": [-82.62, -93.1, -95.18, -97.21]}, "agreement": "The functionals agree on the sign at 300 °C, where they differ by up to 3.06 eV, or 3% of its mean size.", "by_other_methods": {"about": "Enthalpy at 298 K, partly from measurement. The gases and the solid's free atoms are in each method, in Gaussians, with rev-vdW-DF2's vibrations. The atoms condense by their elements' measured enthalpies of sublimation (CRC Handbook, 2000), and a compound forms from its elements in rev-vdW-DF2. It has no spin–orbit coupling, whose lowering of a heavy atom would put deposition further downhill. No rate or simulation uses it. Against the tabulated enthalpies of 12 reductions of gaseous halides and oxides by H₂, the mean absolute error was 0.46 eV (20% of the mean size) in ωB97M-V, 0.55 (23%) in ωB97M(2) and 0.35 (15%) in CCSD(T). So ωB97M-V missed our pass mark (0.5 eV and 15%). On the 26 reactions by which the slabs' methods were checked, the mean absolute error was 0.72 eV (21% of the mean size) in ωB97M-V, 0.85 (25%) in ωB97M(2) and 0.32 (9.4%) in CCSD(T). On the 3 that burn ligands, the mean absolute error was 1.68 eV (2.7% of the mean size) in ωB97M-V, 1.68 (2.7%) in ωB97M(2) and 0.32 (2.1%) in CCSD(T) (on the 1 that gave a value). No scored case had Rh or Ir.", "enthalpy_at_25_°C_eV": {"CCSD(T)": -86.2, "ωB97M-V": -84.92, "ωB97M(2)": -85.5}}}, "doses": [{"dose": "Ir(CH2CHCH2)3", "sum": "Ir(CH2CHCH2)3(g) + 9/2 O* → Ir(s) + 3 CHCHC* + 9/2 H2O(g)", "steps": [{"step": "Ir(CH2CHCH2)3(g) → Ir(CH2CHCH2)3*", "rev-vdW-DF2": [-1.47, 0.0, 3.7, 3.6, 3.6], "r²SCAN+rVV10": [-1.8, 0.0, 3.7, 3.6, 3.6], "optB88-vdW": [-1.54, 0.0, 3.7, 3.6, 3.6], "RPBE": [0.05, 0.05, -2.1, -1.9, -1.8]}, {"step": "Ir(CH2CHCH2)3* → Ir(CH2CHCH2)2* + CH2CHCH2*", "note": "Its top isn't a converged saddle, but is held where a learned potential's was.", "rev-vdW-DF2": [-3.04, 0.26, 10.5, 10.9, 11.2], "r²SCAN+rVV10": [-3.44, 0.1, 12.3, 12.3, 12.4], "optB88-vdW": [-2.91, 0.38, 9.3, 9.9, 10.3], "RPBE": [-2.09, 1.09, 1.7, 3.6, 5.0], "log10_prefactor": 13.2}, {"step": "Ir(CH2CHCH2)2* → Ir(CH2CHCH2)(CH2CHCH)* + H*", "rev-vdW-DF2": [-0.34, 0.4, 9.6, 10.1, 10.5], "r²SCAN+rVV10": [-0.47, 0.34, 10.3, 10.7, 11.0], "optB88-vdW": [-0.29, 0.51, 8.4, 9.2, 9.7], "RPBE": [-0.25, 0.5, 8.5, 9.2, 9.8], "bonds_at_the_saddle": "C–H 1.48 Å", "log10_prefactor": 13.7}, {"step": "Ir(CH2CHCH2)(CH2CHCH)* → Ir(CH2CHCH2)* + CH2CHCH*", "rev-vdW-DF2": [0.07, 0.47, 8.6, 9.5, 10.1], "r²SCAN+rVV10": [0.1, 0.56, 7.7, 8.7, 9.5], "optB88-vdW": [0.12, 0.48, 8.5, 9.4, 10.1], "RPBE": [-0.21, 0.3, 10.5, 11.1, 11.5], "bonds_at_the_saddle": "Ir–C 2.75 Å", "log10_prefactor": 13.7}, {"step": "CH2CHCH* → CH2CHC* + H*", "rev-vdW-DF2": [-0.2, 0.31, 10.7, 11.1, 11.4], "r²SCAN+rVV10": [-0.25, 0.27, 11.2, 11.5, 11.8], "optB88-vdW": [-0.16, 0.38, 10.0, 10.6, 11.0], "RPBE": [-0.17, 0.35, 10.4, 10.9, 11.2], "bonds_at_the_saddle": "C–H 1.50 Å", "log10_prefactor": 13.9}, {"step": "CH2CHC* → CHCHC* + H*", "rev-vdW-DF2": [0.11, 0.71, 6.8, 7.9, 8.7], "r²SCAN+rVV10": [0.0, 0.63, 7.6, 8.6, 9.3], "optB88-vdW": [0.18, 0.81, 5.6, 7.0, 7.9], "RPBE": [0.2, 0.8, 5.8, 7.1, 8.0], "bonds_at_the_saddle": "C–H 1.46 Å", "log10_prefactor": 14.1}, {"step": "CH2CHCH2* → CH2CCH2* + H*", "times": "2", "rev-vdW-DF2": [-0.05, 0.4, 9.6, 10.1, 10.5], "r²SCAN+rVV10": [-0.11, 0.35, 10.1, 10.6, 10.9], "optB88-vdW": [0.02, 0.51, 8.5, 9.2, 9.7], "RPBE": [0.02, 0.49, 8.7, 9.4, 9.8], "bonds_at_the_saddle": "C–H 1.49 Å", "log10_prefactor": 13.6}, {"step": "CH2CCH2* → CH2CCH* + H*", "times": "2", "rev-vdW-DF2": [-0.16, 0.41, 9.6, 10.2, 10.6], "r²SCAN+rVV10": [-0.2, 0.37, 10.0, 10.5, 10.8], "optB88-vdW": [-0.1, 0.5, 8.6, 9.3, 9.8], "RPBE": [-0.1, 0.47, 8.9, 9.6, 10.1], "bonds_at_the_saddle": "C–H 1.45 Å", "log10_prefactor": 13.7}, {"step": "CH2CCH* → CH2C* + CH*", "times": "2", "rev-vdW-DF2": [-0.63, 0.81, 4.8, 6.3, 7.3], "r²SCAN+rVV10": [-0.77, 0.75, 5.4, 6.8, 7.7], "optB88-vdW": [-0.58, 0.85, 4.3, 5.9, 7.0], "RPBE": [-0.63, 0.81, 4.8, 6.3, 7.3], "bonds_at_the_saddle": "C–C 2.22 Å", "log10_prefactor": 13.4}, {"step": "CH2C* → CHC* + H*", "times": "2", "rev-vdW-DF2": [0.66, 1.44, -0.1, 2.3, 4.0], "r²SCAN+rVV10": [0.58, 1.46, -0.4, 2.0, 3.8], "optB88-vdW": [0.72, 1.5, -0.8, 1.7, 3.5], "RPBE": [0.75, 1.55, -1.3, 1.3, 3.1], "bonds_at_the_saddle": "C–H 1.60 Å", "log10_prefactor": 14.9}, {"step": "CHC* + CH* → CHCHC*", "times": "2", "rev-vdW-DF2": [0.0, 1.27, -0.5, 1.8, 3.4], "r²SCAN+rVV10": [0.08, 1.4, -1.9, 0.7, 2.5], "optB88-vdW": [-0.05, 1.25, -0.3, 2.0, 3.6], "RPBE": [-0.01, 1.27, -0.6, 1.8, 3.4], "bonds_at_the_saddle": "C–C 2.00 Å", "log10_prefactor": 13.0}, {"step": "Ir(CH2CHCH2)* + O* → IrO(CH2CHCH2)*", "rev-vdW-DF2": [0.18, 0.62, 6.3, 7.5, 8.3], "r²SCAN+rVV10": [0.25, 0.65, 6.0, 7.3, 8.1], "optB88-vdW": [0.18, 0.6, 6.6, 7.7, 8.5], "RPBE": [0.36, 0.69, 5.6, 6.9, 7.8], "bonds_at_the_saddle": "Ir–O 2.43 Å", "log10_prefactor": 13.0}, {"step": "IrO(CH2CHCH2)* → IrO* + CH2CHCH2*", "rev-vdW-DF2": [-0.63, 0.41, 8.5, 9.2, 9.8], "r²SCAN+rVV10": [-0.73, 0.41, 8.5, 9.3, 9.8], "optB88-vdW": [-0.59, 0.43, 8.2, 9.0, 9.6], "RPBE": [-0.6, 0.45, 8.1, 8.9, 9.5], "bonds_at_the_saddle": "Ir–C 2.32 Å", "log10_prefactor": 12.9}, {"step": "IrO* → Ir(s) + O*, as at a kink, with no saddle by assumption", "reaction_energy_eV": {"rev-vdW-DF2": -0.83, "r²SCAN+rVV10": -0.92, "optB88-vdW": -0.75, "RPBE": -0.41}}, {"step": "H* + O* → OH*", "times": "9", "rev-vdW-DF2": [0.26, 1.18, 1.0, 3.1, 4.6], "r²SCAN+rVV10": [0.29, 1.33, -0.6, 1.8, 3.5], "optB88-vdW": [0.25, 1.21, 0.7, 2.9, 4.4], "RPBE": [0.2, 1.17, 1.1, 3.2, 4.7], "bonds_at_the_saddle": "O–H 1.43 Å", "log10_prefactor": 13.5}, {"step": "2 OH* → H2O* + O*", "times": "9/2", "rev-vdW-DF2": [-0.49, 0.0, 13.0, 13.1, 13.1], "r²SCAN+rVV10": [-0.47, 0.0, 13.0, 13.1, 13.1], "optB88-vdW": [-0.48, 0.0, 13.0, 13.1, 13.1], "RPBE": [-0.58, 0.0, 13.0, 13.1, 13.1], "bonds_at_the_saddle": "O–H 1.23 Å, H–O 1.20 Å", "log10_prefactor": 13.1}, {"step": "H2O* → H2O(g)", "times": "9/2", "rev-vdW-DF2": [0.53, 0.53, 10.0, 10.8, 11.3], "r²SCAN+rVV10": [0.7, 0.7, 8.2, 9.3, 10.1], "optB88-vdW": [0.52, 0.52, 10.1, 10.9, 11.4], "RPBE": [0.08, 0.08, 13.0, 13.1, 13.1], "log10_prefactor": 15.5}]}, {"dose": "H2O2", "sum": "3 CHCHC* + 51/2 H2O2(g) → 9 CO2(g) + 57/2 H2O(g) + 9/2 O*", "steps": [{"step": "H2O2(g) → H2O2*", "times": "51/2", "rev-vdW-DF2": [-0.66, 0.0, 5.1, 5.1, 5.1], "r²SCAN+rVV10": [-0.84, 0.0, 5.1, 5.1, 5.1], "optB88-vdW": [-0.66, 0.0, 5.1, 5.1, 5.1], "RPBE": [-0.08, 0.0, 2.8, 2.9, 2.9]}, {"step": "H2O2* → 2 OH*", "times": "51/2", "rev-vdW-DF2": [-2.38, 0.07, 12.1, 12.3, 12.4], "r²SCAN+rVV10": [-2.59, 0.11, 11.8, 12.0, 12.1], "optB88-vdW": [-2.38, 0.07, 12.2, 12.3, 12.4], "RPBE": [-2.07, 0.14, 11.4, 11.7, 11.8], "bonds_at_the_saddle": "O–O 1.58 Å", "log10_prefactor": 12.9}, {"step": "2 OH* → H2O* + O*", "times": "57/2", "values": "as above"}, {"step": "CHCHC* + O* → CCHCHO*", "times": "3", "rev-vdW-DF2": [-0.27, 1.24, 0.0, 2.3, 3.9], "r²SCAN+rVV10": [-0.21, 1.4, -1.7, 0.9, 2.7], "optB88-vdW": [-0.34, 1.2, 0.5, 2.7, 4.2], "RPBE": [-0.44, 1.25, 0.0, 2.3, 3.9], "bonds_at_the_saddle": "C–O 2.19 Å", "log10_prefactor": 13.2}, {"step": "CCHCHO* → CCHCO* + H*", "times": "3", "rev-vdW-DF2": [-0.08, 0.65, 7.9, 8.9, 9.6], "r²SCAN+rVV10": [-0.07, 0.68, 7.5, 8.5, 9.3], "optB88-vdW": [-0.04, 0.71, 7.1, 8.3, 9.1], "RPBE": [-0.16, 0.56, 8.8, 9.6, 10.2], "bonds_at_the_saddle": "C–H 1.46 Å", "log10_prefactor": 14.5}, {"step": "CCHCO* → CHC* + CO*", "times": "3", "rev-vdW-DF2": [-0.43, 0.69, 6.9, 8.1, 8.9], "r²SCAN+rVV10": [-0.61, 0.68, 7.0, 8.2, 9.0], "optB88-vdW": [-0.43, 0.67, 7.1, 8.3, 9.1], "RPBE": [-0.52, 0.69, 6.9, 8.2, 9.0], "bonds_at_the_saddle": "C–C 2.06 Å", "log10_prefactor": 14.2}, {"step": "CHC* + O* → CHCO*", "times": "3", "rev-vdW-DF2": [-0.66, 1.32, -1.1, 1.3, 3.0], "r²SCAN+rVV10": [-0.48, 1.48, -2.9, -0.1, 1.8], "optB88-vdW": [-0.74, 1.29, -0.9, 1.5, 3.2], "RPBE": [-0.95, 1.3, -1.0, 1.5, 3.1], "bonds_at_the_saddle": "C–O 2.00 Å", "log10_prefactor": 12.9}, {"step": "CHCO* → CO* + CH*", "times": "3", "rev-vdW-DF2": [-1.31, 0.41, 9.4, 10.1, 10.6], "r²SCAN+rVV10": [-1.49, 0.37, 9.9, 10.5, 10.9], "optB88-vdW": [-1.3, 0.44, 9.2, 9.9, 10.4], "RPBE": [-1.37, 0.39, 9.6, 10.3, 10.8], "bonds_at_the_saddle": "C–C 1.66 Å", "log10_prefactor": 13.7}, {"step": "H2O* → H2O(g)", "times": "57/2", "values": "as above"}, {"step": "CH* + O* → HCO*", "times": "3", "rev-vdW-DF2": [0.29, 1.7, -4.9, -1.7, 0.5], "r²SCAN+rVV10": [0.35, 1.84, -6.3, -2.9, -0.5], "optB88-vdW": [0.21, 1.69, -4.7, -1.6, 0.6], "RPBE": [0.12, 1.67, -4.5, -1.4, 0.8], "bonds_at_the_saddle": "C–O 1.88 Å", "log10_prefactor": 13.2}, {"step": "HCO* → CO* + H*", "times": "3", "rev-vdW-DF2": [-1.07, 0.51, 8.8, 9.6, 10.2], "r²SCAN+rVV10": [-1.16, 0.61, 7.7, 8.8, 9.5], "optB88-vdW": [-1.07, 0.5, 8.9, 9.7, 10.3], "RPBE": [-1.24, 0.36, 10.4, 10.9, 11.3], "bonds_at_the_saddle": "C–H 1.18 Å", "log10_prefactor": 14.1}, {"step": "CO* + O* → CO2*", "times": "9", "rev-vdW-DF2": [0.8, 1.28, -0.9, 1.5, 3.2], "r²SCAN+rVV10": [0.99, 1.42, -2.3, 0.4, 2.2], "optB88-vdW": [0.75, 1.3, -1.0, 1.4, 3.0], "RPBE": [0.36, 1.35, -1.5, 1.0, 2.7], "bonds_at_the_saddle": "O–C 1.76 Å", "log10_prefactor": 12.8}, {"step": "CO2* → CO2(g)", "times": "9", "rev-vdW-DF2": [0.17, 0.17, 12.3, 12.5, 12.6], "r²SCAN+rVV10": [0.26, 0.26, 11.4, 11.7, 11.9], "optB88-vdW": [0.22, 0.22, 11.8, 12.0, 12.2], "RPBE": [-0.1, 0.0, 13.0, 13.1, 13.1], "log10_prefactor": 14.0}, {"step": "H* + O* → OH*", "times": "6", "values": "as above"}]}]}, "competing_reactions": {"fastest_steps_of_each_reactant_and_ligand": {"Ir(CH2CHCH2)3*": [{"step": "Ir(CH2CHCH2)3* → Ir(CH2CHCH2)2* + CH2CHCH2*", "values": "as above"}, {"step": "Ir(CH2CHCH2)3* → Ir(CH2CHCH2)2(CH2CCH2)* + H*", "rev-vdW-DF2": [-2.81, 0.48, 9.4, 10.1, 10.7], "r²SCAN+rVV10": [-3.15, 0.42, 10.0, 10.6, 11.1], "optB88-vdW": [-2.63, 0.5, 9.1, 9.9, 10.5], "RPBE": [-1.61, 0.49, 9.2, 10.0, 10.5], "bonds_at_the_saddle": "C–H 1.83 Å", "log10_prefactor": 14.3}, {"step": "Ir(CH2CHCH2)3* → Ir(CH2CHCH2)2(CH2CHCH)* + H*", "rev-vdW-DF2": [-2.65, 0.33, 9.6, 10.1, 10.5], "r²SCAN+rVV10": [-3.02, 0.24, 10.6, 10.9, 11.2], "optB88-vdW": [-2.44, 0.4, 8.8, 9.5, 10.0], "RPBE": [-1.4, 0.85, 4.1, 5.6, 6.6], "bonds_at_the_saddle": "C–H 1.40 Å", "log10_prefactor": 13.0}, {"step": "Ir(CH2CHCH2)3* → Ir(CH2CHCH2)3(g)", "rev-vdW-DF2": [1.47, 1.47, 2.5, 5.2, 7.1], "r²SCAN+rVV10": [1.8, 1.8, -1.0, 2.3, 4.6], "optB88-vdW": [1.54, 1.54, 1.8, 4.6, 6.6], "RPBE": [-0.05, 0.0, 13.0, 13.1, 13.1], "log10_prefactor": 18.1}], "H2O2*": [{"step": "H2O2* → 2 OH*", "values": "as above"}, {"step": "H2O2* → H2O2(g)", "rev-vdW-DF2": [0.66, 0.66, 9.1, 10.2, 10.9], "r²SCAN+rVV10": [0.84, 0.84, 7.1, 8.6, 9.5], "optB88-vdW": [0.66, 0.66, 9.0, 10.1, 10.9], "RPBE": [0.08, 0.08, 13.0, 13.1, 13.1], "log10_prefactor": 16.0}, {"step": "H2O2* → OOH* + H*", "note": "In DFT further bonds parted beyond its top.", "rev-vdW-DF2": [-0.04, 0.55, 8.3, 9.1, 9.6], "r²SCAN+rVV10": [-0.06, 0.63, 7.6, 8.4, 9.0], "optB88-vdW": [-0.07, 0.58, 8.1, 8.8, 9.4], "RPBE": [0.01, 0.63, 7.5, 8.4, 9.0], "bonds_at_the_saddle": "O–H 1.40 Å", "log10_prefactor": 13.9}], "CH2CHCH2*": [{"step": "CH2CHCH2* → CH2CCH2* + H*", "values": "as above"}, {"step": "CH2CHCH2* → CH2CHCH* + H*", "rev-vdW-DF2": [-0.1, 0.47, 8.6, 9.2, 9.7], "r²SCAN+rVV10": [-0.18, 0.43, 9.0, 9.6, 10.0], "optB88-vdW": [-0.02, 0.59, 7.3, 8.2, 8.8], "RPBE": [-0.01, 0.57, 7.5, 8.3, 8.9], "bonds_at_the_saddle": "C–H 1.47 Å", "log10_prefactor": 13.3}, {"step": "CH2CHCH2* + O* → CH2CHCH* + OH*", "rev-vdW-DF2": [0.15, 1.38, -0.7, 1.7, 3.3], "r²SCAN+rVV10": [0.11, 1.49, -1.8, 0.7, 2.5], "optB88-vdW": [0.23, 1.42, -1.1, 1.3, 3.0], "RPBE": [0.19, 1.42, -1.0, 1.3, 3.0], "bonds_at_the_saddle": "C–H 1.43 Å, H–O 1.19 Å", "log10_prefactor": 13.8}]}, "the_precursor_alone": {"about": "One dose and purge of the precursor on the clean face at 400 °C, in rev-vdW-DF2's simulation.", "gases_given_off_less_taken_up_per_nm2": {"H2(g)": 6.5, "Ir(CH2CHCH2)3(g)": -1.4, "C2H2(g)": 1.1}, "left_on_each_nm2": {"CHCHC*": 2.8, "C*": 0.86, "CH*": 0.49, "C2*": 0.38, "CHC*": 0.086}, "one_of_its_routes": "Ir(CH2CHCH2)3(g) → Ir(s) + 3 CHCHC* + 9/2 H2(g)", "steps": [{"step": "Ir(CH2CHCH2)3(g) → Ir(CH2CHCH2)3*", "values": "as above"}, {"step": "Ir(CH2CHCH2)3* → Ir(CH2CHCH2)2* + CH2CHCH2*", "values": "as above"}, {"step": "Ir(CH2CHCH2)2* → Ir(CH2CHCH2)(CH2CHCH)* + H*", "values": "as above"}, {"step": "Ir(CH2CHCH2)(CH2CHCH)* → Ir(CH2CHCH2)* + CH2CHCH*", "values": "as above"}, {"step": "Ir(CH2CHCH2)* → Ir(CH2CHCH)* + H*", "rev-vdW-DF2": [0.27, 0.88, 4.0, 5.5, 6.5], "r²SCAN+rVV10": [0.2, 0.84, 4.5, 5.8, 6.8], "optB88-vdW": [0.33, 0.98, 3.0, 4.6, 5.7], "RPBE": [0.59, 1.18, 0.8, 2.8, 4.2], "bonds_at_the_saddle": "C–H 1.45 Å", "log10_prefactor": 13.2}, {"step": "Ir(CH2CHCH)* → Ir* + CH2CHCH*", "rev-vdW-DF2": [0.17, 0.84, 3.4, 4.9, 6.0], "r²SCAN+rVV10": [0.16, 0.88, 3.0, 4.6, 5.7], "optB88-vdW": [0.22, 0.88, 3.0, 4.6, 5.7], "RPBE": [0.46, 1.17, 0.0, 2.1, 3.6], "bonds_at_the_saddle": "Ir–C 2.78 Å", "log10_prefactor": 12.3}, {"step": "CH2CHCH2* → CH2CCH2* + H*", "values": "as above"}, {"step": "CH2CCH2* → CH2CCH* + H*", "values": "as above"}, {"step": "CH2CHCH* → CH2CHC* + H*", "times": "2", "values": "as above"}, {"step": "CH2CCH* → CH2C* + CH*", "values": "as above"}, {"step": "CH2CHC* → CHCHC* + H*", "times": "2", "values": "as above"}, {"step": "CH2C* → CHC* + H*", "values": "as above"}, {"step": "CHC* + CH* → CHCHC*", "values": "as above"}, {"step": "2 H* → H2*", "times": "9/2", "rev-vdW-DF2": [0.96, 1.01, 4.0, 6.0, 7.3], "r²SCAN+rVV10": [1.18, 1.19, 2.2, 4.4, 6.0], "optB88-vdW": [0.88, 0.95, 4.7, 6.5, 7.8], "RPBE": [0.77, 0.93, 4.9, 6.7, 7.9], "bonds_at_the_saddle": "H–H 0.76 Å", "log10_prefactor": 14.9}, {"step": "H2* → H2(g)", "times": "9/2", "rev-vdW-DF2": [0.05, 0.05, 11.1, 11.0, 11.0], "r²SCAN+rVV10": [0.06, 0.06, 11.0, 10.9, 10.9], "optB88-vdW": [0.06, 0.06, 11.0, 10.9, 10.9], "RPBE": [-0.02, 0.0, 11.8, 11.6, 11.5], "log10_prefactor": 11.4}, {"step": "Ir* → Ir(s)", "reaction_energy_eV": {"rev-vdW-DF2": -1.83, "r²SCAN+rVV10": -1.93, "optB88-vdW": -1.73, "RPBE": -1.72}}]}, "by_thermodynamics": {"about": "Each reactant's most favourable overall reaction by itself or with the film, whatever its rate, among the calculated solids and this network's gases, by rev-vdW-DF2's free energy at 300 °C.", "Ir(CH2CHCH2)3": {"reaction": "Ir(CH2CHCH2)3(g) → Ir(s) + 21/4 C(s) + 15/4 CH4(g)", "electronic energy, and free energy at 200, 300 and 400 °C with each gas at 1 bar, in eV": {"rev-vdW-DF2": [-5.59, -7.32, -7.64, -7.96], "r²SCAN+rVV10": [-5.74, -7.47, -7.79, -8.11], "optB88-vdW": [-5.63, -7.36, -7.69, -8.0], "RPBE": [-5.03, -6.76, -7.09, -7.4]}, "agreement": "The functionals agree on the sign at 300 °C, where they differ by up to 0.70 eV, or 9% of its mean size."}, "H2O2": {"reaction": "1/2 Ir(s) + H2O2(g) → 1/2 IrO2(s) + H2O(g)", "electronic energy, and free energy at 200, 300 and 400 °C with each gas at 1 bar, in eV": {"rev-vdW-DF2": [-2.42, -2.28, -2.25, -2.22], "r²SCAN+rVV10": [-2.63, -2.5, -2.47, -2.43], "optB88-vdW": [-2.54, -2.4, -2.37, -2.34], "RPBE": [-2.03, -1.9, -1.87, -1.83]}, "agreement": "The functionals agree on the sign at 300 °C, where they differ by up to 0.60 eV, or 27% of its mean size."}}, "decomposition_in_the_gas": {"method": "Single points in Gaussian bases in our DFT code, on PBE0-D3(BJ) structures, for the single steps that a search with the learned potential OrbMol-v2 found likeliest. Saddles have transition-state theory's rates, and bonds that break without one a ceiling, from rejoining at every collision. The rates are for 10 Pa of the vapour in 100 Pa of N2, and are forward ones alone, so less is lost where the products rejoin. Surfaces, chains and routes of several steps aren't counted, and can be far faster. Against 5 measured rates of silanes' and aluminium alkyls' eliminations at high pressure, the rates were off by a mean factor of 18.1 in ωB97M-V, 19.8 in PBE0-D3(BJ) and 86.0 in r²SCAN-D4. As free-energy barriers, in ωB97M-V, 8 differences between them of over 0.2 eV (0.68 on average) were 29% off, and 100% had the right sign. So ωB97M-V missed our pass mark (tenfold, with differences under 50% off and 85% right in sign). No transition metal's rate was checked, nor the slowing at low pressure. These rates aren't in the simulation.", "Ir(CH2CHCH2)3": {"no_result": "It isn't given here."}, "H2O2": {"fastest_at_400_°C": "H2O2 → 2 OH", "doubts": ["The total lacks H2O2 → H2 + O2, which has no rate but may be faster."], "log10 of a ceiling on the calculated channels' forward rate per second at 200, 300 and 400 °C": {"ωB97M-V": [-11.9, -8.1, -5.5], "PBE0-D3(BJ)": [-11.1, -7.5, -4.9], "r²SCAN-D4": [-10.5, -7.0, -4.5], "ωB97M(2)": [-12.1, -8.3, -5.6], "CCSD(T)": [-11.5, -7.8, -5.2]}}}}, "simulated_growth": {"about": "Simulated every 25 °C. Growth is the metal's atoms a nm² in the last cycle, and counts from 0.15. It's unlimited, as in chemical vapour deposition, if it's over 30 or if a dose of the precursor by itself still deposits over a quarter as much after 200 to 1,900 s of it, on the shared steps, which lack any traps or routes that this cycle's add. That deposit may then still be changing, by tenfold or more. What one reactant deposits otherwise is named at about that share, and etching is a net loss of the metal. Such rates assume an endless supply of gas. Self-limited growth needn't be saturated, since the cycle may clear the residues that stop a reactant by itself. A window is where growth is self-limited, the metal's share of the deposit is within 9 at.% of the film's, the precursor doesn't go on depositing with its residues, and no foreign solid is named. One is named only if it's favoured at the end of every dose (in unlimited growth, of the precursor's), among the elements and the incomplete set of compounds, nearly all binary, that were calculated. The face also has to hold over one atom a nm² of each of its foreign elements, even if only in whole ligands, so a solid may be favoured within a window too. Of several, the one that gains most for each of its atoms is named, though another may be more stable. Wherever growth passed those tests as self-limited, up to five cycles were also run with the precursor's dose 100 times as long, and likewise with that of any co-reactant with Al or Zn. The precursor's part of a deposit is its metal, and that co-reactant's is all the rest. Unless that part was then under 4.5 atoms a nm², or under 7.5 times the usual growth, whole runs followed with the dose 10 and 100 times as long, and one that swings gives its mean. A rise from one length to the next is steep if each usual dose's length adds over 0.15 atoms a nm², and over a quarter of the usual growth. Growth doesn't count as self-limited where that part passes 45 atoms a nm² (80 for the precursor on a metal, with a co-reactant of Si or B, or with one of Al or Zn where the precursor alone deposits under 0.15) with or after a steep rise, even if it then levels off. Where the hundredfold dose gave under 45, but over 13.5 and over 22.5 times the usual growth, a dose 1,000 times as long was run too, which counts only if its own rise is steep. All those runs start from the clean face, which a longer dose can poison sooner, so a rise can be missed. The amounts are given up to 400 °C, and not for the further runs. All four functionals put every checked deposition from a halide, a carbonyl or RuO4 too far uphill, by about half of its enthalpy's mean size, so a lack of growth, or etching, may be false even where they agree.", "doubt": "As the precursor lands, a ligand already lets go of much of its hold on the metal, so its binding includes that, and its first barriers aren't those of the whole molecule. Whether a search finds such a form is partly chance, and can make similar precursors' binding differ by over 2 eV. The precursor's carbon has no sink in the model's main runs, so any that stays shuts the face, and limits the growth by assumption. A lack of deposition by the precursor alone, or a window's upper end, is therefore no sign that it's stable. In the other limit, if its carbon can also become graphite with no barrier, which may be too easy, the precursor alone first goes on depositing at 200 °C in rev-vdW-DF2. Only bare C atoms and chains become graphite, so any other fragments can jam the face, and delay that by over 100 K. IrO2 or IrO3 leaves as fast as its vapour pressure in the model allows at 325 to 600 and 650 °C in rev-vdW-DF2; 500 to 650 °C in r²SCAN+rVV10; 325 to 650 °C in optB88-vdW. That rate is an upper bound, and the pressure can be several powers of ten off, so any etching, onset or end of growth there is unsure. Up to 400 °C the film is etched as IrO3 in only some functionals (400 °C in rev-vdW-DF2; 100 to 400 °C in RPBE), so that may be their error. At 100 °C that gas's vapour pressure is about 1e-16 Pa in rev-vdW-DF2, 1e-25 Pa in r²SCAN+rVV10, 1e-17 Pa in optB88-vdW and 1e3 Pa in RPBE.", "rev-vdW-DF2": {"°C": [100, 150, 200, 250, 300, 350, 400], "Ir in a cycle": [0.67, 1.6, 1.7, 1.8, 1.8, 1.2, -5.1], "Ir from the precursor alone, with no sink for its carbon": [0, 0, 0.0084, 0.017, 0.035, 0.084, 0.23], "Ir from the precursor alone, if its residues can form solids, and its carbon graphite, with no barrier": [0, 0, 2.0, 4.4, 37, 570, 6700], "still_changing_in_the_last_cycle": "75 to 125 °C", "C left in broken ligands by its first dose": [9.0, 12, 12, 12, 12, 11, 10], "at_50_°C_where_the_cycles_give_no_growth": {"left_on_each_nm2": {"O*": 10, "CH2CCH*": 2.7, "CCHCO*": 1.1, "CH*": 0.6}, "most_limiting_step": "CH* + OH* → CHOH*, in the dose and purge of H2O2. Its barrier on the bare face is 0.92 eV. Made ten times faster both ways, it raises the growth a few cycles later from 0.014 to 0.93, the most of 33 tried that pile up no residue. Over the last 20 of 200 more cycles the mean growth is 0.9 with that haste, and 0.013 without."}}, "r²SCAN+rVV10": {"outcomes": {"50 to 75 °C": "no growth of Ir, with solid C favoured", "100 to 175 °C": "self-limited growth, with solid C favoured", "200 to 325 °C": "self-limited growth", "350 to 600 °C": "unlimited growth, with solid C favoured", "625 to 650 °C": "etching"}, "°C": [100, 150, 200, 250, 300, 350, 400], "Ir in a cycle": [1.0, 1.4, 2.3, 2.6, 2.5, 2.6, 2.8], "Ir from the precursor alone, with no sink for its carbon": [0.028, 0, 0, 0.026, 0.2, 0.69, 1.1], "Ir from the precursor alone, if its residues can form solids, and its carbon graphite, with no barrier": [0.028, 0, 0, 1.7, 4.9, 49, 570], "atoms a nm² in a cycle with longer doses of Ir(CH2CHCH2)3": {"300 °C": {"times as long": [1, 10, 100], "Ir": [2.5, 4.3, 21]}, "325 °C": {"times as long": [1, 10, 100], "Ir": [2.5, 7.7, 60]}}, "still_changing_in_the_last_cycle": "125 °C", "C left in broken ligands by its first dose": [8.7, 12, 13, 12, 12, 12, 12], "at_75_°C_where_the_cycles_give_no_growth": {"left_on_each_nm2": {"O*": 11, "CCHCO*": 2.7, "CH3CO*": 1.6, "CH*": 0.87}, "most_limiting_step": "CH* + OH* → CHOH*, in the dose and purge of H2O2. Its barrier on the bare face is 1.02 eV. Made ten times faster both ways, it raises the growth a few cycles later from 0.025 to 0.81, the most of 34 tried that pile up no residue. Over the last 20 of 200 more cycles the mean growth is 0.77 with that haste, and 0.016 without."}}, "optB88-vdW": {"outcomes": {"50 °C": "no growth of Ir, with solid C favoured", "75 to 100 °C": "no growth of Ir, with solid IrO2 favoured", "125 °C": "self-limited growth, with solid IrO2 favoured", "150 to 175 °C": "self-limited growth, with solid C favoured", "200 to 375 °C": "self-limited growth", "400 °C": "no growth of Ir", "425 to 650 °C": "etching"}, "°C": [100, 150, 200, 250, 300, 350, 400], "Ir in a cycle": [0.11, 0.81, 1.8, 1.9, 1.9, 1.8, 0.088], "Ir from the precursor alone, with no sink for its carbon": [0, 0, 0, 0.0094, 0.035, 0.14, 0.59], "Ir from the precursor alone, if its residues can form solids, and its carbon graphite, with no barrier": [0, 0.0062, 0.85, 4.1, 30, 450, 5000], "atoms a nm² in a cycle with longer doses of Ir(CH2CHCH2)3": {"375 °C": {"times as long": [1, 10, 100], "Ir": [1.4, 3.5, 24]}}, "still_changing_in_the_last_cycle": "75 to 100 °C", "earlier_cycles_that_did_grow_where_the_last_doesn't,_if_ten_or_more": {"50 °C": 20, "75 °C": 68, "100 °C": 57}, "C left in broken ligands by its first dose": [8.8, 12, 12, 12, 12, 11, 9.3], "at_100_°C_where_the_cycles_give_no_growth": {"left_on_each_nm2": {"O*": 10, "CH3CO*": 5.4, "IrO3*": 0.14}}}, "RPBE": {"outcomes": {"50 to 75 °C": "no growth of Ir", "100 to 650 °C": "etching"}, "°C": [100, 150, 200, 250, 300, 350, 400], "Ir in a cycle": [-0.36, -2.2, -8.8, -26, -62, -120, -220], "Ir from the precursor alone, with no sink for its carbon": [0, 0, 0, 0, 0, 0, 0], "Ir from the precursor alone, if its residues can form solids, and its carbon graphite, with no barrier": [0, 0, 0, 0, 0, 0, 0], "C left in broken ligands by its first dose": [0, 0, 0, 0, 0, 0.0058, 0.012], "at_75_°C_where_the_cycles_give_no_growth": {"left_on_each_nm2": {"O*": 7.4, "IrO2*": 0.25}}}, "rev-vdW-DF2, if every adsorbate crowds every other": {"50 to 75 °C": "no growth of Ir, with solid C favoured", "100 °C": "no growth of Ir, with solid IrO2 favoured", "125 °C": "no growth of Ir, with solid C favoured", "150 °C": "no growth of Ir, with solid IrO2 favoured", "175 to 225 °C": "no growth of Ir, with solid C favoured", "250 to 325 °C": "no growth of Ir, with solid IrO2 favoured", "350 °C": "self-limited growth", "375 °C": "no growth of Ir", "400 to 650 °C": "etching"}}, "one_simulated_cycle": {"about": "Cycle 3 of rev-vdW-DF2's simulation at 275 °C, on each nm². Only the largest amounts are given.", "doses": [{"dose": "Ir(CH2CHCH2)3", "gases_given_off_less_taken_up": {"H2(g)": 7.2, "CO2(g)": 3.5, "H2O(g)": 2.2, "Ir(CH2CHCH2)3(g)": -1.8, "CO(g)": 1.1}, "left_after_its_purge": {"CHCHC*": 3.6, "CH*": 0.79}}, {"dose": "H2O2", "gases_given_off_less_taken_up": {"H2O(g)": 45, "H2O2(g)": -41, "CO2(g)": 12, "O2(g)": 2.2, "H2(g)": 0.42}, "left_after_its_purge": {"O*": 10}}]}, "simulated_window_up_to_400_°C": {"rev-vdW-DF2": "175 to 350 °C", "r²SCAN+rVV10": "200 to 325 °C", "optB88-vdW": "200 to 375 °C", "RPBE": "none", "agreement": "The functionals disagree on whether there is one.", "rev-vdW-DF2, if every adsorbate crowds every other": "350 °C", "rev-vdW-DF2, if the steps whose tops weren't found have no barrier": "175 to 350 °C", "what the precursor's own deposition leaves of each window if its carbon can also become graphite with no barrier": {"rev-vdW-DF2": "175 °C", "r²SCAN+rVV10": "200 to 225 °C", "optB88-vdW": "none"}, "caveat": "Within rev-vdW-DF2's window, a long dose of the precursor by itself favours solid C. It might go on decomposing on that solid, which the model can't show, so a real window may end far lower.", "solids_within_a_cycle": "At 275 °C rev-vdW-DF2 favours solid C after Ir(CH2CHCH2)3, by 1.06 eV an atom; and IrO2 after H2O2, by 0.48 eV an atom. The model keeps such atoms on top, for another dose to remove, so a real film may be less pure, or that solid.", "self-limited growth, without the window's other conditions": {"rev-vdW-DF2": "75 to 350 °C", "r²SCAN+rVV10": "100 to 325 °C", "optB88-vdW": "125 to 375 °C", "RPBE": "none"}}}